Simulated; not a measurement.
{"formula": "NiZnSn", "space_group": "P4/nmm", "property": "plasma frequency and Fermi velocity", "method": {"name": "r²SCAN", "program": "The DFT code and BoltzTraP2 26.3.1", "known_error": "In our tests on 28 metals, its plasma frequencies missed the measured ones by 13% in the median and were mostly too high, most of all in the magnets Fe and FeSn, at 1.7 and 2.6 times the measured."}, "notes": ["BoltzTraP2 interpolated the bands from 350 irreducible k-points. The sums over the Fermi surface are at 300 K, without spin–orbit coupling. The plasma frequency is Drude's, unscreened. All electrons are taken to have one mean free path λ, which isn't calculated. Correlations that make electrons heavier are left out."], "caution": "The crystal's structure or ground state is in some doubt; see the notes after the results.", "structure": {"origin_choice": 2, "cell": {"a": 4.086, "c": 5.874}, "sites": [["Ni", "2a", 0.75, 0.25, 0], ["Zn", "2c", 0.25, 0.25, 0.2508], ["Sn", "2c", 0.25, 0.25, 0.7144]], "relaxed_in": "r²SCAN", "starting_structure": "a calculated one from the Alexandria database"}, "values": {"plasma_frequency_eV": 6.16, "rms_fermi_velocity_1e5_m_per_s": 6.9, "resistivity_times_mean_free_path_1e-16_ohm_m2": 9.35, "lowest_plasma_frequency_eV": 6.14, "highest_plasma_frequency_eV": 6.18, "resistivity_times_mean_free_path_along_best_axis_1e-16_ohm_m2": 9.01, "resistivity_times_mean_free_path_along_worst_axis_1e-16_ohm_m2": 10.1}, "ground_state": {"method": "r²SCAN", "program": "dft", "energy_above_hull_meV_per_atom": 62, "magnetic_order": "none"}, "notes_on_the_results": {"notes": ["The plasma frequency is 6.14 eV in the ab plane and 6.18 along c, with a root mean square of 6.16. On their own k-mesh, these sums have 0.50 states per eV and atom at the Fermi level.", "The resistivity times λ is 9.01 × 10⁻¹⁶ Ω m² in the ab plane and 10.1 along c, with a harmonic mean of 9.35.", "The remaining notes are on the crystal's structure and ground state.", "The crystal's relaxation began in space group P2_1/m with 6 atoms in the primitive cell, and ended within 0.03 Å of the higher symmetry of space group P4/nmm.", "Another structure of this formula, one from OQMD in space group F-43m, lies 26 meV per atom below the crystal."]}, "run_times": {"this_property": ["r²SCAN single point with band energies (6 atoms, 480 k-points, bands at 140 k-points): 21 s on 4 vCPUs (Intel Xeon).", "r²SCAN single point with band energies, 2 runs (6 atoms, 480 k-points): 7 s (bands at 350 k-points) and 13 s (bands at 320 k-points) on 16 vCPUs.", "BoltzTraP2, band interpolation and Boltzmann transport, 2 runs (6 atoms, 4 bands): 11 s (140 irreducible k-points) and 11 s (350 irreducible k-points) on 4 vCPUs (Intel Xeon).", "Together these used 8.2 vCPU-minutes."]}}